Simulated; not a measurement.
{"formula": "NbBr2Cl2", "space_group": "Immm", "property": "relaxed structure and formation energy", "method": {"name": "r²SCAN+rVV10", "program": "dft", "known_error": "On crystals of molecules or chains in our tests, it missed measured formation enthalpies by 0.07 eV per atom and volumes by 3% on average. Its competing phases and elements may have used any of our builds. Put on one zero, their energies agreed within 0.13 meV per atom in nine of ten, but about one magnetic run in fifty ended in another state."}, "notes": ["The hull is built from a list of measured and predicted phases of these elements, in the same method. Most of those were relaxed by a learned potential and then loosely by DFT, which in a few left the potential's cell as it was.", "In our tests the cohesive energies of 22 transition metals missed by 0.4 eV per atom on average, and a compound carries its elements' errors in proportion.", "A label such as Br1 counts that element's sites, in the structure's order.", "The formation energy is relative to bcc Nb, solid Br₂ and Cl₂ molecules.", "Our list of phases has no other structure of this formula, so none was compared.", "The gap of a halide in r²SCAN+rVV10 is typically 25 to 35% too narrow, by our tests."], "structure": {"cell": {"a": 7.076, "b": 8.091, "c": 9.304}, "sites": [["Nb", "4e", 0.2158, 0, 0], ["Br", "4i", 0, 0, 0.2216], ["Br", "4j", 0.5, 0, 0.1925], ["Cl", "8n", 0.2407, 0.2849, 0]], "relaxed_in": "r²SCAN+rVV10", "before_relaxation": {"source": "a calculated one from the Open Quantum Materials Database", "space_group": "C2/m", "cell": {"a": 12.663, "b": 7.184, "c": 8.489, "beta": 130.84}, "sites": [["Nb", "4g", 0, 0.2158, 0], ["Br", "4i", 0.2142, 0, 0.1872], ["Br", "4i", 0.3145, 0, 0.8368], ["Cl", "8j", 0.0214, 0.2398, 0.2938]]}}, "values": {"formation_energy_eV_per_atom": -1.349, "energy_above_hull_meV_per_atom": 0, "cohesive_energy_eV_per_atom": 3.82, "band_gap_eV": 1.25, "gap_is_direct": false, "least_direct_gap_eV": 1.27, "density_g_per_cm3": 4.03, "volume_Å3_per_atom": 26.64, "magnetic_order": "none", "dimensions_of_bonding": 1, "is_polar": false, "nearest_neighbours_Å": {"Nb–Cl": 2.31, "Nb–Br": 2.57}, "neighbours": {"Nb": "2 Cl at 2.31 Å (171° apart), 4 Br (2 at 2.57 and 2 at 2.69 Å) and 1 Nb at 3.05 Å [NbCl₂Br₄ octahedron, angles 83 to 107°]", "Br1": "2 Nb at 2.57 Å (73° apart)", "Br2": "2 Nb at 2.69 Å (97° apart)", "Cl": "1 Nb at 2.31 Å"}, "lowest_mixture_of_other_formulas": [{"formula": "NbBrCl3", "space_group": "C2/m", "share_of_atoms": 0.667, "formation_energy_eV_per_atom": -1.481, "structure_is_from": "OQMD"}, {"formula": "NbBr4", "space_group": "C2/m", "share_of_atoms": 0.333, "formation_energy_eV_per_atom": -1.057, "structure_is_from": "the Materials Project"}], "energy_above_that_mixture_meV_per_atom": -9}, "notes_on_the_results": {"notes": ["DFT reaches this structure both by itself and after a learned potential has taken the relaxation's first steps. No distortion of lower symmetry was looked for, except any that an order of spins or orbitals brings, so the crystal may be unstable against one.", "The crystal's relaxation began in space group C2/m with 10 atoms in the primitive cell, and ended within 0.03 Å of the higher symmetry of space group Immm.", "Through its 4 Br and 2 Cl, Nb shares edges with 2 Nb.", "The strongest bonds, judged by their lengths, form chains, and the shortest contact between those is Cl–Cl at 3.48 Å.", "No lower state came from starting with parallel or opposed spins.", "The band gap is indirect, from a point near k = (0.17, 0.06, 0.56) to Γ. The least direct gap lies at Γ. Here k is in the reciprocal axes of the conventional cell."]}, "run_times": {"relaxation_and_ground_state": ["The learned potential PET-MAD, first guess at the structure, which DFT may not use (10 atoms): 11 s on 4 vCPUs (Intel Xeon).", "r²SCAN+rVV10 single point, 4 runs (10 atoms): from 5 s (3×3×3 k-mesh, light settings) to 13 s (32 k-points, spin-polarised) on 4 vCPUs (Intel Xeon), summing to 40 s.", "r²SCAN+rVV10 relaxation, 2 runs (10 atoms): 9 s (32 k-points, 10 steps) and 10 s (144 k-points, 2 steps) on 16 vCPUs (AMD EPYC).", "r²SCAN+rVV10 relaxation, 2 runs (10 atoms, 6 steps): 12 s (3×3×3 k-mesh) and 15 s (24 k-points) on 4 vCPUs (Intel Xeon).", "r²SCAN+rVV10 single point with band energies (10 atoms, 45 k-points, bands at 69 k-points): 7 s on 16 vCPUs (AMD EPYC).", "r²SCAN+rVV10 single point with band energies (10 atoms, 45 k-points, bands at 31 k-points): 11 s on 4 vCPUs (Intel Xeon).", "Together these used 13 vCPU-minutes."]}}